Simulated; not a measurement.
{"formula": "Fe6GaSi", "space_group": "P4/mmm", "property": "vacancy", "of": {"defect": "Fe vacancy", "site": ["Fe", "1a", 0, 0, 0], "charge": 0}, "method": {"name": "r²SCAN supercell, relaxed in a fixed cell", "program": "dft", "known_error": "In 25 pure metals the vacancy's energy was 0.3 eV from the measured one on average and up to 1.1 eV off; no alloy or metallic compound was checked, and of magnetic compounds only two oxides, whose O vacancies were 0.3 and 0.9 eV too high."}, "notes": ["It is in a ferromagnetic supercell of 64 atoms that repeats every 9.9 Å.", "In the compound the chemical potential of Fe is at most its element's, and wherever it is lower, the vacancy costs less by as much.", "An element's sites are numbered in the order in which the structure lists them.", "The remaining notes are on the crystal's structure and ground state.", "r²SCAN puts the magnetic metals Cr, Fe and Co too low in energy beside many of their compounds, so one that has been made can seem unstable, most of all where that element is among its competing phases.", "r²SCAN can give a metal moments that are too large, or that the real one lacks, and can choose the wrong order."], "caution": "The crystal's structure or ground state is in some doubt; see the notes after the results.", "values": {"formation_energy_with_its_atom_put_in_its_element_eV": 0.85, "the_same_with_no_atom_moved_eV": 1.15, "element_as": "ferromagnetic bcc Fe (space group Im-3m)", "change_of_net_moment_muB": -1.3}, "structure": {"cell": {"a": 4.197, "c": 5.332}, "sites": [["Fe", "1a", 0, 0, 0], ["Fe", "1d", 0.5, 0.5, 0.5], ["Fe", "4i", 0, 0.5, 0.2402], ["Ga", "1b", 0, 0, 0.5], ["Si", "1c", 0.5, 0.5, 0]], "relaxed_in": "r²SCAN", "starting_structure": "a calculated one from the Open Quantum Materials Database"}, "ground_state": {"method": "r²SCAN", "program": "dft", "energy_above_hull_meV_per_atom": 35, "magnetic_order": "ferromagnetic"}, "notes_on_the_results": {"notes": ["Of the sites that DFT relaxed, the cheapest is Fe1.", "Relaxing moves the nearest atoms: 8 Fe by 0.11 Å inwards; 2 Ga by 0.07 Å outwards.", "A learned potential (PET-OMat) gave DFT its first guesses, and found no other low minimum by pushing the atoms around this vacancy. Also relaxed: Fe3, 0.22 eV higher (its largest move is Fe's 0.20 Å); Fe2, 0.57 eV higher (its largest move is Fe's 0.16 Å). That comparison is only on the relaxation's coarser k-points.", "The remaining notes are on the crystal's structure and ground state.", "Another structure of this formula, one built by analogy with a form of Ni₆GaSi, in space group P4/mmm too but with its atoms arranged differently, lies 33 meV per atom below the crystal."]}, "run_times": {"this_property": ["The learned potential PET-OMat, relaxations of a supercell with a vacancy (63 atoms, 3 defect positions): 49 s on 16 vCPUs (AMD EPYC).", "r²SCAN relaxation in a fixed cell, 5 runs (3×3×3 k-mesh, spin-polarised): from 47 s (64 atoms, 5 steps) to 5.8 min (63 atoms, 12 steps) on 16 vCPUs (AMD EPYC), summing to 11 min.", "r²SCAN single point, 5 runs (spin-polarised): from 13 s (8 atoms, 1,536 k-points) to 1.9 min (63 atoms, 192 k-points) on 16 vCPUs (AMD EPYC), summing to 6.0 min.", "r²SCAN single point (8 atoms, 216 k-points, spin-polarised): 11 s on 4 vCPUs (AMD EPYC).", "Together these used 4.7 vCPU-hours.", "Its runs, timed or not, include those on the perfect crystal, but not any shared ones behind its element's energy."]}}